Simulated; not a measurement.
{"formula": "Mg4SiS6", "space_group": "Cc", "property": "infrared spectrum", "method": {"name": "r²SCAN, from the harmonic vibrations at Γ and the Born charges", "program": "dft", "known_error": "In our tests of r²SCAN on 200 measured infrared and Raman lines of 41 crystals, half of the frequencies were within 1.6% and nine in ten within 7%, soft ones worst, but no intensity was compared with a measurement."}, "notes": ["By symmetry, the optical modes are 31A′ + 32A″, seen in both Raman and infrared spectra.", "Only a few kinds of bond are examined in naming a mode's motion, so it may also stretch others.", "The lines are at their harmonic, transverse frequencies. Stability away from Γ wasn't calculated. Intensities are areas, averaged over directions and for a mole of the formula as it's written. A relative one has the largest as 100. Brackets give the direction of the field that is absorbed. Only the main shares of the kinetic energy are given.", "The remaining notes are on the crystal's structure and ground state.", "The gap in r²SCAN is typically 20 to 30% too narrow, by our tests."], "caution": "Some of these results are doubtful; see the notes after them.", "structure": {"cell": {"a": 12.115, "b": 6.878, "c": 12.183, "beta": 110.7}, "sites": [["Mg", "4a", 0, 0.0857, 0], ["Mg", "4a", 0.1338, 0.3139, 0.3487], ["Mg", "4a", 0.3211, 0.385, 0.6918], ["Mg", "4a", 0.3477, 0.1105, 0.0028], ["Si", "4a", 0.0698, 0.2233, 0.7528], ["S", "4a", 0.1182, 0.472, 0.6771], ["S", "4a", 0.1373, 0.032, 0.206], ["S", "4a", 0.1434, 0.2693, 0.9368], ["S", "4a", 0.3236, 0.2433, 0.5073], ["S", "4a", 0.3843, 0.2693, 0.1959], ["S", "4a", 0.4514, 0.277, 0.8871]], "relaxed_in": "r²SCAN", "starting_structure": "a calculated one from the Alexandria database"}, "values": {"infrared_active_lines": 63, "strongest_line_cm-1": 336, "its_intensity_km_per_mol": 402, "total_intensity_km_per_mol": 4676, "highest_polar_longitudinal_frequency_cm-1": 591, "lines": [{"frequency_cm-1": 53, "symmetry": "A″ (∥ b)", "relative_intensity": 8, "raman_active": true, "kinetic_energy": "S 51%, Mg 47%"}, {"frequency_cm-1": 56, "symmetry": "A′ (⊥ b)", "relative_intensity": 0, "raman_active": true, "kinetic_energy": "Mg 52%, S 45%"}, {"frequency_cm-1": 64, "symmetry": "A′ (⊥ b)", "relative_intensity": 10, "raman_active": true, "kinetic_energy": "S 68%, Mg 31%", "motion": "turns SiS₄ groups"}, {"frequency_cm-1": 67, "symmetry": "A″ (∥ b)", "relative_intensity": 0, "raman_active": true, "kinetic_energy": "S 67%, Mg 32%", "motion": "turns SiS₄ groups"}, {"frequency_cm-1": 77, "symmetry": "A′ (⊥ b)", "relative_intensity": 3, "raman_active": true, "kinetic_energy": "S 57%, Mg 31%"}, {"frequency_cm-1": 80, "symmetry": "A″ (∥ b)", "relative_intensity": 3, "raman_active": true, "kinetic_energy": "S 61%, Mg 27%"}, {"frequency_cm-1": 91, "symmetry": "A′ (⊥ b)", "relative_intensity": 1, "raman_active": true, "kinetic_energy": "S 59%, Mg 41%"}, {"frequency_cm-1": 95, "symmetry": "A″ (∥ b)", "relative_intensity": 9, "raman_active": true, "kinetic_energy": "S 62%, Mg 37%"}, {"frequency_cm-1": 113, "symmetry": "A″ (∥ b)", "relative_intensity": 3, "raman_active": true, "kinetic_energy": "S 54%, Mg 44%"}, {"frequency_cm-1": 118, "symmetry": "A′ (⊥ b)", "relative_intensity": 8, "raman_active": true, "kinetic_energy": "Mg 49%, S 49%"}, {"frequency_cm-1": 128, "symmetry": "A″ (∥ b)", "relative_intensity": 0, "raman_active": true, "kinetic_energy": "S 59%, Mg 37%"}, {"frequency_cm-1": 131, "symmetry": "A′ (⊥ b)", "relative_intensity": 6, "raman_active": true, "kinetic_energy": "S 58%, Mg 27%"}, {"frequency_cm-1": 136, "symmetry": "A″ (∥ b)", "relative_intensity": 0, "raman_active": true, "kinetic_energy": "S 59%, Mg 33%"}, {"frequency_cm-1": 139, "symmetry": "A′ (⊥ b)", "relative_intensity": 0, "raman_active": true, "kinetic_energy": "S 57%, Mg 34%"}, {"frequency_cm-1": 141, "symmetry": "A″ (∥ b)", "relative_intensity": 0, "raman_active": true, "kinetic_energy": "Mg 47%, S 47%"}, {"frequency_cm-1": 147, "symmetry": "A′ (⊥ b)", "relative_intensity": 1, "raman_active": true, "kinetic_energy": "S 60%, Mg 34%"}, {"frequency_cm-1": 151, "symmetry": "A″ (∥ b)", "relative_intensity": 0, "raman_active": true, "kinetic_energy": "S 55%, Mg 35%"}, {"frequency_cm-1": 163, "symmetry": "A″ (∥ b)", "relative_intensity": 0, "raman_active": true, "kinetic_energy": "S 50%, Mg 45%"}, {"frequency_cm-1": 166, "symmetry": "A′ (⊥ b)", "relative_intensity": 1, "raman_active": true, "kinetic_energy": "S 52%, Mg 46%"}, {"frequency_cm-1": 173, "symmetry": "A″ (∥ b)", "relative_intensity": 11, "raman_active": true, "kinetic_energy": "Mg 48%, S 44%"}, {"frequency_cm-1": 179, "symmetry": "A′ (⊥ b)", "relative_intensity": 0, "raman_active": true, "kinetic_energy": "S 52%, Mg 46%"}, {"frequency_cm-1": 188, "symmetry": "A″ (∥ b)", "relative_intensity": 28, "raman_active": true, "kinetic_energy": "S 54%, Mg 37%"}, {"frequency_cm-1": 198, "symmetry": "A′ (⊥ b)", "relative_intensity": 9, "raman_active": true, "kinetic_energy": "S 68%, Mg 25%"}, {"frequency_cm-1": 208, "symmetry": "A′ (⊥ b)", "relative_intensity": 15, "raman_active": true, "kinetic_energy": "Mg 49%, S 46%"}, {"frequency_cm-1": 217, "symmetry": "A′ (⊥ b)", "relative_intensity": 28, "raman_active": true, "kinetic_energy": "S 59%, Mg 33%"}, {"frequency_cm-1": 219, "symmetry": "A″ (∥ b)", "relative_intensity": 28, "raman_active": true, "kinetic_energy": "S 59%, Mg 37%"}, {"frequency_cm-1": 227, "symmetry": "A″ (∥ b)", "relative_intensity": 2, "raman_active": true, "kinetic_energy": "S 69%, Mg 26%"}, {"frequency_cm-1": 240, "symmetry": "A″ (∥ b)", "relative_intensity": 0, "raman_active": true, "kinetic_energy": "S 61%, Mg 28%", "motion": "bends SiS₄ groups"}, {"frequency_cm-1": 241, "symmetry": "A′ (⊥ b)", "relative_intensity": 40, "raman_active": true, "kinetic_energy": "S 60%, Mg 36%", "motion": "stretches Mg–S"}, {"frequency_cm-1": 249, "symmetry": "A″ (∥ b)", "relative_intensity": 6, "raman_active": true, "kinetic_energy": "S 81%, Mg 18%"}, {"frequency_cm-1": 259, "symmetry": "A′ (⊥ b)", "relative_intensity": 4, "raman_active": true, "kinetic_energy": "S 82%, Mg 16%"}, {"frequency_cm-1": 265, "symmetry": "A″ (∥ b)", "relative_intensity": 0, "raman_active": true, "kinetic_energy": "S 58%, Mg 37%", "motion": "stretches Mg–S"}, {"frequency_cm-1": 273, "symmetry": "A″ (∥ b)", "relative_intensity": 30, "raman_active": true, "kinetic_energy": "S 65%, Mg 32%", "motion": "stretches Mg–S"}, {"frequency_cm-1": 273, "symmetry": "A′ (⊥ b)", "relative_intensity": 12, "raman_active": true, "kinetic_energy": "S 67%, Mg 31%", "motion": "stretches Mg–S"}, {"frequency_cm-1": 279, "symmetry": "A′ (⊥ b)", "relative_intensity": 24, "raman_active": true, "kinetic_energy": "S 61%, Mg 35%", "motion": "stretches Mg–S"}, {"frequency_cm-1": 286, "symmetry": "A″ (∥ b)", "relative_intensity": 7, "raman_active": true, "kinetic_energy": "S 58%, Mg 40%", "motion": "stretches Mg–S"}, {"frequency_cm-1": 291, "symmetry": "A′ (⊥ b)", "relative_intensity": 18, "raman_active": true, "kinetic_energy": "S 58%, Mg 42%", "motion": "stretches Mg–S"}, {"frequency_cm-1": 295, "symmetry": "A′ (⊥ b)", "relative_intensity": 29, "raman_active": true, "kinetic_energy": "S 68%, Mg 30%", "motion": "stretches Mg–S"}, {"frequency_cm-1": 302, "symmetry": "A″ (∥ b)", "relative_intensity": 2, "raman_active": true, "kinetic_energy": "S 57%, Mg 41%", "motion": "stretches Mg–S"}, {"frequency_cm-1": 307, "symmetry": "A′ (⊥ b)", "relative_intensity": 17, "raman_active": true, "kinetic_energy": "Mg 70%, S 30%", "motion": "stretches Mg–S"}, {"frequency_cm-1": 312, "symmetry": "A″ (∥ b)", "relative_intensity": 39, "raman_active": true, "kinetic_energy": "Mg 51%, S 49%", "motion": "stretches Mg–S"}, {"frequency_cm-1": 315, "symmetry": "A′ (⊥ b)", "relative_intensity": 50, "raman_active": true, "kinetic_energy": "Mg 61%, S 39%", "motion": "stretches Mg–S"}, {"frequency_cm-1": 320, "symmetry": "A″ (∥ b)", "relative_intensity": 11, "raman_active": true, "kinetic_energy": "Mg 61%, S 38%", "motion": "stretches Mg–S"}, {"frequency_cm-1": 321, "symmetry": "A′ (⊥ b)", "relative_intensity": 19, "raman_active": true, "kinetic_energy": "Mg 65%, S 35%", "motion": "stretches Mg–S"}, {"frequency_cm-1": 331, "symmetry": "A′ (⊥ b)", "relative_intensity": 82, "raman_active": true, "kinetic_energy": "S 52%, Mg 48%", "motion": "stretches Mg–S"}, {"frequency_cm-1": 331, "symmetry": "A″ (∥ b)", "relative_intensity": 5, "raman_active": true, "kinetic_energy": "Mg 56%, S 44%", "motion": "stretches Mg–S"}, {"frequency_cm-1": 336, "symmetry": "A″ (∥ b)", "relative_intensity": 0, "raman_active": true, "kinetic_energy": "Mg 51%, S 48%", "motion": "stretches Mg–S"}, {"frequency_cm-1": 336, "symmetry": "A′ (⊥ b)", "relative_intensity": 100, "raman_active": true, "kinetic_energy": "Mg 60%, S 40%", "motion": "stretches Mg–S"}, {"frequency_cm-1": 339, "symmetry": "A″ (∥ b)", "relative_intensity": 54, "raman_active": true, "kinetic_energy": "Mg 55%, S 45%", "motion": "stretches Mg–S"}, {"frequency_cm-1": 342, "symmetry": "A′ (⊥ b)", "relative_intensity": 39, "raman_active": true, "kinetic_energy": "S 51%, Mg 48%", "motion": "stretches Mg–S"}, {"frequency_cm-1": 348, "symmetry": "A′ (⊥ b)", "relative_intensity": 19, "raman_active": true, "kinetic_energy": "S 53%, Mg 46%", "motion": "stretches Mg–S"}, {"frequency_cm-1": 352, "symmetry": "A″ (∥ b)", "relative_intensity": 34, "raman_active": true, "kinetic_energy": "S 53%, Mg 46%", "motion": "stretches Mg–S"}, {"frequency_cm-1": 356, "symmetry": "A′ (⊥ b)", "relative_intensity": 21, "raman_active": true, "kinetic_energy": "S 52%, Mg 48%", "motion": "stretches Mg–S"}, {"frequency_cm-1": 364, "symmetry": "A″ (∥ b)", "relative_intensity": 2, "raman_active": true, "kinetic_energy": "Mg 55%, S 44%", "motion": "stretches Mg–S"}, {"frequency_cm-1": 376, "symmetry": "A″ (∥ b)", "relative_intensity": 0, "raman_active": true, "kinetic_energy": "Mg 57%, S 43%", "motion": "stretches Mg–S"}, {"frequency_cm-1": 419, "symmetry": "A″ (∥ b)", "relative_intensity": 3, "raman_active": true, "kinetic_energy": "S 95%", "motion": "stretches Si–S symmetrically"}, {"frequency_cm-1": 427, "symmetry": "A′ (⊥ b)", "relative_intensity": 0, "raman_active": true, "kinetic_energy": "S 99%", "motion": "stretches Si–S symmetrically"}, {"frequency_cm-1": 538, "symmetry": "A′ (⊥ b)", "relative_intensity": 48, "raman_active": true, "kinetic_energy": "Si 63%, S 35%", "motion": "stretches Si–S antisymmetrically"}, {"frequency_cm-1": 540, "symmetry": "A″ (∥ b)", "relative_intensity": 53, "raman_active": true, "kinetic_energy": "Si 63%, S 35%", "motion": "stretches Si–S antisymmetrically"}, {"frequency_cm-1": 546, "symmetry": "A′ (⊥ b)", "relative_intensity": 98, "raman_active": true, "kinetic_energy": "Si 65%, S 34%", "motion": "stretches Si–S antisymmetrically"}, {"frequency_cm-1": 569, "symmetry": "A″ (∥ b)", "relative_intensity": 3, "raman_active": true, "kinetic_energy": "Si 61%, S 38%", "motion": "stretches Si–S antisymmetrically"}, {"frequency_cm-1": 572, "symmetry": "A″ (∥ b)", "relative_intensity": 59, "raman_active": true, "kinetic_energy": "Si 64%, S 35%", "motion": "stretches Si–S antisymmetrically"}, {"frequency_cm-1": 575, "symmetry": "A′ (⊥ b)", "relative_intensity": 59, "raman_active": true, "kinetic_energy": "Si 65%, S 34%", "motion": "stretches Si–S antisymmetrically"}]}, "ground_state": {"method": "r²SCAN", "program": "dft", "energy_above_hull_meV_per_atom": 44, "magnetic_order": "none"}, "notes_on_the_results": {"notes": ["The second strongest line, at 546 cm⁻¹, is 98% as strong as the strongest, so a small error could make them change places.", "The Born charges, as means over directions and each element's atoms, are 2.07 for Mg, 2.57 for Si and −1.81 for S. A line's dipole needn't follow from the mean Born charges, since their principal values run from 1.67 to 2.50 for Mg and from −2.39 to −1.12 for S."]}, "run_times": {"this_property": ["r²SCAN DFPT Γ-point phonons, permittivity and Born charges with their ground state (22 atoms, 24 k-points, further k-points of its own for the field's response): 3.6 min on 4 vCPUs (AMD EPYC 9R45)."]}}